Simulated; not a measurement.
{"formula": "Y2Ni4In3", "space_group": "Cmce", "property": "electric field gradients and quadrupole couplings", "method": {"name": "r²SCAN", "program": "our DFT code", "known_error": "In our tests on 74 crystals, 83 quadrupole couplings of various elements lay typically 10% from the measured ones, and within 25% four times in five, though small ones can be far off."}, "notes": ["The gradients are for atoms at rest. Vzz is the tensor's principal value of largest size. A coupling is the size of eQVzz/h, for the isotope's tabulated quadrupole moment Q (Stone, IAEA, INDC(NDS)-0833, 2021). A site's number counts its element's sites in the structure's order.", "Spin–orbit coupling is left out, which can move the gradients at and beside In. In our tests it moved some heavy elements' by next to nothing, and Bi's in Bi₂Se₃ by over half."], "caution": "Some of these results are doubtful; see the notes after them.", "structure": {"cell": {"a": 5.798, "b": 16.595, "c": 6.727}, "sites": [["Y", "8f", 0, 0.1016, 0.4174], ["Ni", "8e", 0.25, 0.4197, 0.25], ["Ni", "8f", 0, 0.1573, 0.0071], ["In", "4a", 0, 0, 0], ["In", "8e", 0.25, 0.2591, 0.25]], "relaxed_in": "r²SCAN", "starting_structure": "a guess, made by putting other elements into a known structure and scaling its cell"}, "values": {"sites": {"Y": {"Vzz_1e21_V_per_m2": 6.5, "asymmetry": 0.35}, "Ni1": {"Vzz_1e21_V_per_m2": 6.88, "asymmetry": 0.13, "isotope": "61Ni", "quadrupole_coupling_size_MHz": 27.0, "highest_NQR_line_MHz": 13.5}, "Ni2": {"Vzz_1e21_V_per_m2": 1.48, "asymmetry": 0.26, "isotope": "61Ni", "quadrupole_coupling_size_MHz": 5.79, "highest_NQR_line_MHz": 2.93}, "In1": {"Vzz_1e21_V_per_m2": 8.97, "asymmetry": 1.0, "isotope": "115In", "quadrupole_coupling_size_MHz": 167, "highest_NQR_line_MHz": 25.5}, "In2": {"Vzz_1e21_V_per_m2": -10.6, "asymmetry": 0.4, "Vzz_axis": "along b (towards a neighbouring Ni)", "isotope": "115In", "quadrupole_coupling_size_MHz": 197, "highest_NQR_line_MHz": 32.4}}}, "ground_state": {"method": "r²SCAN", "program": "our DFT code", "energy_above_hull_meV_per_atom": 87, "magnetic_order": "none"}, "notes_on_the_results": {"notes": ["By Löwdin's projections, In1's p orbital along the axis of Vzz holds 0.87 electrons, and the two across it 0.96 each on average; In2's p orbital along the axis of Vzz holds 0.94 electrons, and the two across it 0.75 each on average. These counts move charge from anions to cations, so they compare only between sites with like neighbours, and to about 0.03 electron. In our tests an imbalance of under 0.2 electron followed the gradient poorly.", "The gradient at Ni1 and Ni2 is less sure than the known error says. In our repeats of gradients over 0.3 × 10²¹ V/m² that passed our other checks, our DFT code's and VASP's sizes differed by over a quarter at 17 of 48 sites of Ni and 12 of 44 of Ir, against 4% of all others.", "At Y, Ni1 and Ni2, a coarser mesh of k-points may change the gradient by up to a quarter, or by 0.04 × 10²¹ V/m² where it is small.", "Where the asymmetry is near 1, Vzz's sign and axis say little."]}, "run_times": {"this_property": ["Our DFT code, r²SCAN single point with electric field gradients, 2 runs (18 atoms): 34 s (270 k-points) and 78 s (576 k-points) on 16 vCPUs (Intel Xeon).", "Our DFT code, r²SCAN single point (18 atoms, 270 k-points): 21 s on 16 vCPUs (AMD EPYC).", "Together these used 35 vCPU-minutes."]}}